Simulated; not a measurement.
{"formula": "Mn(SO4)F", "space_group": "C2/c", "property": "phonon spectrum", "method": {"name": "harmonic phonons by finite displacements in r²SCAN+U", "program": "Our DFT code for the forces and phonopy 4.13 for the interpolation, with our own scripts for the force constants and sums", "known_error": "In our tests of r²SCAN, 11 of 136 crystals with a measured structure had an imaginary mode, and in 7 crystals whose lowest mode was at 20i to 73i cm⁻¹, VASP's lay within 9 cm⁻¹ of it."}, "notes": ["The force constants are from frozen waves at 6 distinct wavevectors, on a superlattice that is at least 10 Å across.", "The zone's boundary is listed only where a wave doubles the cell.", "The dispersion's lines are in the reciprocal axes of the conventional cell, and run from Γ up to the wave that doubles the primitive cell. A point with * is interpolated, which is least sure for the lowest branches, and can make a real mode imaginary. Without the LO–TO splitting, its longitudinal modes may be too low at ζ = 0, and any interpolated point is less sure.", "A negative frequency is an imaginary one.", "Wavevectors q are in the reciprocal axes of the conventional cell.", "The remaining notes are on the crystal's structure and ground state.", "In our tests on oxides, the gap in r²SCAN with a U missed measured ones by 0.5 eV on average, and was about as often too wide as too narrow.", "r²SCAN+U can choose the wrong magnetic order, or give one to a crystal that really has none."], "caution": "Some of these results are doubtful; see the notes after them.", "values": {"has_imaginary_modes": true, "most_imaginary_frequency_cm-1": -300, "most_imaginary_at": "Γ", "highest_frequency_cm-1": 1204, "optical_frequencies_at_gamma_cm-1": [-300, 105, 121, 132, 140, 151, 167, 171, 188, 191, 209, 239, 244, 259, 261, 274, 311, 391, 404, 408, 425, 451, 476, 497, 498, 579, 590, 595, 607, 643, 669, 956, 1010, 1030, 1034, 1108, 1108, 1167, 1173], "frequencies_at_zone_boundary_cm-1": {"q = (1, 0, 0)": [-297, 73, 105, 116, 123, 129, 140, 150, 156, 169, 193, 202, 208, 230, 236, 239, 251, 255, 268, 327, 393, 396, 397, 433, 457, 489, 489, 498, 567, 589, 601, 605, 644, 680, 968, 1011, 1030, 1035, 1138, 1161, 1162, 1178], "q = (1/2, 1/2, 0)": [38, 97, 104, 115, 118, 131, 144, 150, 160, 167, 189, 191, 209, 219, 250, 252, 263, 277, 290, 307, 391, 392, 404, 415, 454, 472, 489, 496, 580, 586, 599, 605, 662, 664, 989, 1011, 1036, 1038, 1122, 1133, 1182, 1202], "q = (1/2, 1/2, 1/2)": [46, 66, 89, 90, 123, 133, 146, 153, 159, 183, 185, 199, 199, 220, 229, 234, 237, 263, 334, 355, 376, 400, 411, 416, 460, 488, 489, 500, 578, 585, 594, 612, 646, 673, 956, 1024, 1038, 1063, 1105, 1152, 1178, 1191], "q = (0, 0, 1/2)": [63, 63, 97, 97, 113, 113, 136, 136, 165, 165, 195, 195, 202, 202, 251, 251, 274, 274, 294, 294, 397, 397, 413, 413, 477, 477, 498, 498, 582, 582, 601, 601, 661, 661, 1007, 1007, 1036, 1036, 1110, 1110, 1199, 1199], "q = (1, 0, 1/2)": [79, 79, 96, 96, 138, 138, 144, 144, 182, 182, 199, 199, 230, 230, 232, 232, 265, 265, 305, 305, 398, 398, 409, 409, 450, 450, 493, 493, 588, 588, 595, 595, 665, 665, 994, 994, 1039, 1039, 1143, 1143, 1183, 1183]}, "dispersion_cm-1": {"(ζ, 0, 0)": {"ζ = 0": [-300, 0, 0, 0, 105, 121, 132, 140, 151, 167, 171, 188, 191, 209, 239, 244, 259, 261, 274, 311, 391, 404, 408, 425, 451, 476, 497, 499, 579, 590, 595, 607, 643, 669, 956, 1010, 1030, 1034, 1108, 1108, 1167, 1173], "ζ = 1/2*": [54, 90, 92, 97, 103, 143, 145, 146, 162, 172, 191, 194, 211, 215, 238, 255, 256, 286, 305, 307, 387, 393, 406, 415, 461, 466, 487, 497, 582, 585, 596, 600, 663, 670, 1000, 1002, 1033, 1046, 1121, 1137, 1185, 1192], "ζ = 1": [-297, 73, 105, 116, 123, 129, 140, 150, 156, 169, 193, 202, 208, 230, 236, 239, 251, 255, 268, 327, 393, 396, 397, 433, 457, 489, 489, 498, 567, 589, 601, 605, 644, 680, 968, 1011, 1030, 1035, 1138, 1161, 1162, 1178]}, "(0, ζ, 0)": {"ζ = 0": [-300, 0, 0, 0, 105, 121, 132, 140, 151, 167, 171, 188, 191, 209, 239, 244, 259, 261, 274, 311, 391, 404, 408, 425, 451, 476, 497, 499, 579, 590, 595, 607, 643, 669, 956, 1010, 1030, 1034, 1108, 1108, 1167, 1173], "ζ = 1/2*": [-282, 36, 65, 72, 88, 120, 137, 152, 159, 170, 176, 188, 209, 211, 231, 248, 257, 266, 281, 307, 393, 400, 400, 429, 455, 479, 496, 498, 570, 581, 598, 615, 649, 668, 963, 1010, 1027, 1033, 1121, 1143, 1162, 1177], "ζ = 1": [-297, 73, 105, 116, 123, 129, 140, 150, 156, 169, 193, 202, 208, 230, 236, 239, 251, 255, 268, 327, 393, 396, 397, 433, 457, 489, 489, 498, 567, 589, 601, 605, 644, 680, 968, 1011, 1030, 1035, 1138, 1161, 1162, 1178]}, "(0, 0, ζ)": {"ζ = 0": [-300, 0, 0, 0, 105, 121, 132, 140, 151, 167, 171, 188, 191, 209, 239, 244, 259, 261, 274, 311, 391, 404, 408, 425, 451, 476, 497, 499, 579, 590, 595, 607, 643, 669, 956, 1010, 1030, 1034, 1108, 1108, 1167, 1173], "ζ = 1/4*": [-185, 33, 77, 88, 112, 118, 122, 140, 142, 169, 173, 179, 209, 212, 246, 253, 257, 270, 271, 292, 380, 408, 414, 445, 446, 481, 497, 501, 580, 588, 594, 605, 649, 669, 975, 1016, 1030, 1037, 1108, 1110, 1183, 1186], "ζ = 1/2": [63, 63, 97, 97, 113, 113, 136, 136, 165, 165, 195, 195, 202, 202, 251, 251, 274, 274, 294, 294, 397, 397, 413, 413, 477, 477, 498, 498, 582, 582, 601, 601, 661, 661, 1007, 1007, 1036, 1036, 1110, 1110, 1199, 1199]}}, "density_of_states": {"bin_width_cm-1": 100, "percent_of_modes": [6, 21, 17, 5, 16, 8, 7, 0, 0, 3, 7, 9, 0], "percent_imaginary": 1.6}, "mean_frequency_cm-1": null, "zero_point_energy_meV_per_atom": null, "vibrational_entropy_J_per_K_mol_atoms": null, "isochoric_heat_capacity_J_per_K_mol_atoms": null}, "structure": {"cell": {"a": 7.156, "b": 7.35, "c": 7.096, "beta": 117.62}, "sites": [["Mn", "4c", 0.25, 0.25, 0], ["S", "4e", 0, 0.1359, 0.25], ["O", "8f", 0.1, 0.2652, 0.1608], ["O", "8f", 0.1603, 0.0266, 0.4196], ["F", "4e", 0, 0.6753, 0.25]], "relaxed_in": "r²SCAN+U (U = 1.7 eV on Mn)", "starting_structure": "a calculated one, made by putting other elements into a structure from the Materials Project or the Crystallography Open Database and relaxing it with the learned potential PET-OMat"}, "ground_state": {"method": "r²SCAN+U", "program": "our DFT code", "energy_above_hull_meV_per_atom": 16, "magnetic_order": "antiferromagnetic"}, "notes_on_the_results": {"notes": ["With so small a gap the electrons are smeared by 0.15 eV, as a metal's are, which can put some of them across it.", "The band gap in r²SCAN+U is too small for Born charges, so the LO–TO splitting is left out near Γ, and the top of each band of modes may be too low. So may the highest frequency, and any gap between the bands may be too wide or not be real.", "There are imaginary modes at 2 of the 6 wavevectors that were calculated. The lowest calculated mode is 300i cm⁻¹ at Γ. It has 66% of its kinetic energy on F and 33% on O. F moves furthest. So the crystal, as calculated, would distort at 0 K.", "The sums over the modes don't count as values, since they need every mode to be real. With every imaginary mode, which is 1.6% of all, taken as a real one of the same size, the sums over the zone give a mean frequency of 466 cm⁻¹, a zero-point energy of 86.7 meV per atom, and at 298 K an entropy of 17.9 and a heat capacity of 16.8 J/(K·mol of atoms). The lowest gap in the spectrum runs from 503 to 567 cm⁻¹.", "The forces are those of its calculated antiferromagnetic order at 0 K.", "The remaining notes are on the crystal's structure and ground state.", "The crystal lies 16 meV per atom above another structure of this formula, one built by analogy with a form of FeSO₄F, in space group P-1.", "In rougher runs, whose k-points may differ, another magnetic order lies only 1.8 meV per Mn above the one that is given, and has a gap in r²SCAN+U that is about 0.4 eV wider."]}, "run_times": {"this_property": ["Our DFT code, r²SCAN+U single point, 108 runs (spin-polarised): from 18 s (28 atoms, 128 k-points) to 3.8 min (56 atoms, 64 k-points) on 16 vCPUs, summing to 2.3 h.", "phonopy, phonon spectrum and thermal properties from given force constants (14 atoms): 2 s on 4 vCPUs (AMD EPYC).", "phonopy, phonon density of states from given force constants (14 atoms): 2 s on 4 vCPUs (AMD EPYC).", "phonopy, phonon dispersion from given force constants (14 atoms): 1 s on 4 vCPUs (AMD EPYC).", "Together these used 37 vCPU-hours."]}}